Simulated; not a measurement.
{"material": "RhPb₂ on AlSb(110)", "family": "metallic compounds on III–V and II–VI semiconductors", "design": {"semiconductor": "AlSb", "face": "(110)", "contact": "RhPb2"}, "name": "RhPb₂ on AlSb(110)", "semiconductor": "AlSb", "semiconductor_face": "(110)", "contact": "RhPb2", "contact_structure": "relaxed from COD 1524519", "contact_space_group": "I4/mcm", "spin": "none, so any magnetic order is left out", "terminating_element": null, "segregated_element": null, "method": "Periodic cells of alternating semiconductor and contact, each with two interfaces and its own orientation of the contact, which takes the strain. The learned potential PET-MAD chose each cell's endings and arrangement. Our DFT code then relaxed all but the semiconductor's middle in r²SCAN (PAW, 480 eV). A barrier joins r²SCAN's Fermi level to the bulk's HSE06 band edges through the electrostatic potential in that middle, with spin–orbit coupling in the valence edge. It and the interface energy are means of the cell's two interfaces. The interface energy is against the bulk semiconductor and the strained contact, whose strain energy is the learned potential's, at the chemical potentials given, which are in the middle of any range that is left free, and against the pure element for any added atoms. That with no reservoir has each cell at the potentials that favour it least, of those that the two crystals allow. A relaxation has settled once its forces are under 0.12 eV/Å and the next step promises under 0.03 eV, or once they are under 0.35 eV/Å and two steps have gained under 0.03 eV.", "check_against_measurements": {"summary": "This method failed its comparison with measurements on such contacts. Against 47 published barriers of cleanly laid contacts on III–V crystals, nearly all pure metals and two on an antimony-covered face, it was 0.30 eV off (root mean square), and 0.19 eV too low on average. The difference between two contacts on one crystal was 0.22 eV off, which is worse than the 0.17 eV of predicting none, though the difference between two semiconductors under one metal did beat that. These compounds, the ordered alloys and interface energies are unchecked. So these values are this method's, and aren't known to be a real contact's.", "properties": {}}, "notes": ["with one cell, the barrier is that of the arrangement found, and another search could give a different one", "every interface is clean and at 0 K; the search lets the outer 3 to 4 Å of each crystal mix, which for a reactive metal can take up most or all of the contact, as that may be only 11 Å thick", "the search is short and can miss the lowest arrangement, and the barriers have no image lowering or band bending", "the k-mesh is shifted to leave out the zone's centre, so states at a band's very edge aren't sampled; a negative barrier means that the Fermi level lies in the band, and its size is rough", "VASP supplied the band edges' small steps from the k-mesh to the true extrema, and the spin–orbit shift"], "electron_barrier_eV": 0.91, "hole_barrier_eV": 0.66, "hse06_band_gap_eV": 1.57, "interface_energy_J_per_m2": 0.32, "interface_energy_with_no_reservoir_J_per_m2": 0.41, "values_are": "means over the cells", "cells_without_a_result": 0, "barrier_standard_error_eV": 0.14, "barrier_standard_error_is": "from the 0.14 eV by which such a contact's cells usually scatter", "chemical_potentials_against_the_elements_eV": {"Al": -0.27, "Sb": -0.27, "Rh": -0.17, "Pb": -0.08}, "cells": [{"contact_face": "(100)", "contact_strains_percent": [5.0, -2.5], "area_angstrom2": 81.0, "formula": "Al40Pb32Rh22Sb40", "electron_barrier_eV": 0.91, "hole_barrier_eV": 0.66, "interface_energy_J_per_m2": 0.32, "rough_electron_barriers_at_the_semiconductors_upper_and_lower_faces_from_the_field_in_its_middle_eV": [0.84, 0.98], "k_mesh": [4, 2, 1], "largest_force_eV_per_angstrom": 0.109, "relaxation_settled": true, "thickest_mixed_layer_angstrom": 0.8, "contact_atoms": 54, "contact_atoms_over_3.6_angstrom_from_the_semiconductors": 31, "structure_from_the_learned_potential": {"lattice_angstrom": [[0.0, 6.18, 0.0], [-13.11, 0.0, 0.0], [-3.544, -0.042, 42.905]], "species": ["Pb", "Pb", "Pb", "Pb", "Pb", "Pb", "Pb", "Pb", "Rh", "Rh", "Rh", "Rh", "Al", "Al", "Sb", "Rh", "Al", "Al", "Sb", "Sb", "Sb", "Al", "Al", "Sb", "Sb", "Al", "Al", "Sb", "Sb", "Al", "Al", "Sb", "Al", "Al", "Al", "Sb", "Sb", "Sb", "Al", "Al", "Al", "Sb", "Sb", "Sb", "Al", "Al", "Al", "Sb", "Sb", "Sb", "Al", "Al", "Al", "Sb", "Sb", "Sb", "Al", "Al", "Al", "Sb", "Sb", "Sb", "Al", "Al", "Al", "Sb", "Sb", "Sb", "Al", "Sb", "Al", "Al", "Sb", "Sb", "Al", "Sb", "Sb", "Al", "Al", "Sb", "Sb", "Al", "Al", "Sb", "Al", "Sb", "Sb", "Al", "Al", "Sb", "Rh", "Sb", "Sb", "Al", "Rh", "Rh", "Rh", "Rh", "Pb", "Pb", "Pb", "Pb", "Pb", "Pb", "Pb", "Pb", "Rh", "Rh", "Rh", "Rh", "Pb", "Pb", "Pb", "Pb", "Pb", "Pb", "Pb", "Pb", "Rh", "Rh", "Rh", "Rh", "Pb", "Pb", "Pb", "Pb", "Pb", "Pb", "Pb", "Pb", "Rh", "Rh", "Rh", "Rh"], "cartesian_positions_angstrom": [[-11.756, 5.07, -15.934], [-3.003, 2.0, -15.833], [-9.566, 2.042, -15.847], [-5.173, 5.247, -15.833], [-8.362, 5.135, -14.709], [-1.628, 5.134, -14.589], [-6.424, 2.317, -14.607], [-13.006, 2.057, -14.31], [-3.873, 3.762, -13.745], [-10.807, 0.364, -13.742], [-10.624, 3.61, -13.688], [-4.468, 0.624, -13.562], [-12.415, 5.028, -12.684], [-5.817, 4.757, -12.566], [-2.429, 1.984, -12.34], [-7.779, 3.379, -12.255], [-9.574, 5.22, -12.108], [-3.222, 5.411, -12.024], [-10.018, 1.912, -11.842], [-6.374, 1.121, -11.716], [-0.032, 4.596, -10.022], [-6.52, 3.191, -10.019], [-2.204, 3.011, -9.835], [-4.296, 4.67, -9.693], [-8.807, 4.624, -9.672], [-10.974, 3.051, -9.615], [-0.021, 6.068, -7.73], [-6.534, 1.669, -7.729], [-2.133, 1.506, -7.644], [-4.386, 0.089, -7.579], [-8.673, 0.103, -7.575], [-10.974, 1.434, -7.555], [-10.925, 3.09, -5.463], [-6.555, 3.09, -5.463], [-2.185, 3.09, -5.463], [-13.11, 4.635, -5.463], [-8.74, 4.635, -5.463], [-4.37, 4.635, -5.463], [-8.74, 0.0, -3.278], [-4.37, 0.0, -3.278], [-13.11, 0.0, -3.278], [-10.925, 1.545, -3.278], [-6.555, 1.545, -3.278], [-2.185, 1.545, -3.278], [-6.555, 3.09, -1.092], [-2.185, 3.09, -1.092], [-10.925, 3.09, -1.092], [-8.74, 4.635, -1.092], [-4.37, 4.635, -1.092], [0.0, 4.635, -1.092], [-4.37, 0.0, 1.092], [-13.11, 0.0, 1.092], [-8.74, 0.0, 1.092], [-6.555, 1.545, 1.092], [-2.185, 1.545, 1.092], [-10.925, 1.545, 1.092], [-2.185, 3.09, 3.278], [-10.925, 3.09, 3.278], [-6.555, 3.09, 3.278], [-4.37, 4.635, 3.278], [0.0, 4.635, 3.278], [-8.74, 4.635, 3.278], [-13.11, 0.0, 5.463], [-8.74, 0.0, 5.463], [-4.37, 0.0, 5.463], [-2.185, 1.545, 5.463], [-10.925, 1.545, 5.463], [-6.555, 1.545, 5.463], [-6.541, 3.122, 7.604], [-8.747, 4.632, 7.634], [-2.185, 3.08, 7.641], [-10.944, 3.091, 7.66], [-0.009, 4.636, 7.668], [-4.354, 4.639, 7.676], [-8.744, 0.117, 9.707], [-6.503, 1.565, 9.767], [-2.197, 1.487, 9.813], [-4.381, 6.153, 9.876], [0.002, 6.14, 9.875], [-10.974, 1.536, 9.872], [-8.786, 4.63, 11.747], [-6.565, 3.165, 11.879], [-2.243, 3.091, 11.911], [-0.004, 4.565, 12.06], [-10.816, 2.961, 12.137], [-4.384, 4.796, 12.213], [-6.387, 1.67, 14.094], [-1.973, 5.051, 14.205], [-8.924, 4.886, 14.336], [-2.29, 2.014, 14.343], [-4.111, 0.097, 14.455], [-9.836, 2.06, 14.67], [-12.266, 5.109, 14.94], [-6.091, 5.062, 15.057], [-8.014, 0.366, 15.774], [-7.633, 3.381, 15.814], [-1.091, 0.401, 16.001], [-1.106, 3.612, 16.05], [-11.991, 2.002, 16.859], [-3.427, 5.074, 16.969], [-5.362, 1.886, 17.024], [-9.969, 5.075, 17.186], [-6.625, 5.03, 18.153], [-8.778, 1.976, 18.188], [-2.217, 1.982, 18.196], [-0.042, 5.101, 18.277], [-10.978, 0.506, 19.33], [-4.379, 0.427, 19.331], [-10.938, 3.524, 19.284], [-4.353, 3.559, 19.299], [-6.553, 1.996, 20.393], [-0.033, 2.012, 20.4], [-8.791, 5.102, 20.429], [-2.227, 5.093, 20.444], [-9.843, 2.013, 21.528], [-3.297, 1.998, 21.522], [-12.041, 5.093, 21.526], [-5.506, 5.083, 21.509], [-1.124, 3.534, 22.63], [-7.656, 3.542, 22.624], [-1.117, 0.464, 22.642], [-7.666, 0.465, 22.643], [-9.822, 5.11, 23.765], [-3.305, 5.074, 23.76], [-12.056, 2.001, 23.751], [-5.492, 1.983, 23.766], [0.003, 5.096, 24.819], [-6.537, 5.071, 24.88], [-2.23, 1.976, 24.903], [-8.765, 2.018, 24.866], [-4.415, 0.44, 26.042], [-10.946, 0.484, 25.998], [-4.378, 3.502, 26.015], [-10.957, 3.571, 25.924]]}, "structure_relaxed_in_r2scan": {"lattice_angstrom": [[0.0, 6.18, 0.0], [-13.11, 0.0, 0.0], [-3.524, -0.011, 42.829]], "species": ["Pb", "Pb", "Pb", "Pb", "Pb", "Pb", "Pb", "Pb", "Rh", "Rh", "Rh", "Rh", "Al", "Al", "Sb", "Rh", "Al", "Al", "Sb", "Sb", "Sb", "Al", "Al", "Sb", "Sb", "Al", "Al", "Sb", "Sb", "Al", "Al", "Sb", "Al", "Al", "Al", "Sb", "Sb", "Sb", "Al", "Al", "Al", "Sb", "Sb", "Sb", "Al", "Al", "Al", "Sb", "Sb", "Sb", "Al", "Al", "Al", "Sb", "Sb", "Sb", "Al", "Al", "Al", "Sb", "Sb", "Sb", "Al", "Al", "Al", "Sb", "Sb", "Sb", "Al", "Sb", "Al", "Al", "Sb", "Sb", "Al", "Sb", "Sb", "Al", "Al", "Sb", "Sb", "Al", "Al", "Sb", "Al", "Sb", "Sb", "Al", "Al", "Sb", "Rh", "Sb", "Sb", "Al", "Rh", "Rh", "Rh", "Rh", "Pb", "Pb", "Pb", "Pb", "Pb", "Pb", "Pb", "Pb", "Rh", "Rh", "Rh", "Rh", "Pb", "Pb", "Pb", "Pb", "Pb", "Pb", "Pb", "Pb", "Rh", "Rh", "Rh", "Rh", "Pb", "Pb", "Pb", "Pb", "Pb", "Pb", "Pb", "Pb", "Rh", "Rh", "Rh", "Rh"], "cartesian_positions_angstrom": [[-11.759, 5.062, -15.918], [-2.996, 1.986, -15.815], [-9.603, 2.01, -15.84], [-5.15, 5.232, -15.828], [-8.401, 5.074, -14.694], [-1.628, 5.128, -14.535], [-6.418, 2.314, -14.612], [-13.029, 2.032, -14.33], [-3.891, 3.767, -13.731], [-10.801, 0.365, -13.758], [-10.665, 3.606, -13.694], [-4.443, 0.671, -13.629], [-12.438, 5.051, -12.703], [-5.874, 4.801, -12.715], [-2.43, 1.981, -12.34], [-7.822, 3.434, -12.274], [-9.634, 5.231, -12.099], [-3.293, 5.446, -12.039], [-9.996, 1.907, -11.843], [-6.328, 1.125, -11.711], [0.005, 4.576, -10.006], [-6.478, 3.215, -10.086], [-2.179, 2.999, -9.827], [-4.257, 4.674, -9.68], [-8.805, 4.598, -9.689], [-10.967, 3.011, -9.615], [-0.016, 6.062, -7.725], [-6.534, 1.695, -7.744], [-2.131, 1.506, -7.63], [-4.39, 0.1, -7.577], [-8.655, 0.097, -7.595], [-10.962, 1.425, -7.537], [-10.925, 3.09, -5.463], [-6.555, 3.09, -5.463], [-2.185, 3.09, -5.463], [-13.11, 4.635, -5.463], [-8.74, 4.635, -5.463], [-4.37, 4.635, -5.463], [-8.74, 0.0, -3.278], [-4.37, 0.0, -3.278], [-13.11, 0.0, -3.278], [-10.925, 1.545, -3.278], [-6.555, 1.545, -3.278], [-2.185, 1.545, -3.278], [-6.555, 3.09, -1.092], [-2.185, 3.09, -1.092], [-10.925, 3.09, -1.092], [-8.74, 4.635, -1.092], [-4.37, 4.635, -1.092], [0.0, 4.635, -1.092], [-4.37, 0.0, 1.092], [-13.11, 0.0, 1.092], [-8.74, 0.0, 1.092], [-6.555, 1.545, 1.092], [-2.185, 1.545, 1.092], [-10.925, 1.545, 1.092], [-2.185, 3.09, 3.278], [-10.925, 3.09, 3.278], [-6.555, 3.09, 3.278], [-4.37, 4.635, 3.278], [0.0, 4.635, 3.278], [-8.74, 4.635, 3.278], [-13.11, 0.0, 5.463], [-8.74, 0.0, 5.463], [-4.37, 0.0, 5.463], [-2.185, 1.545, 5.463], [-10.925, 1.545, 5.463], [-6.555, 1.545, 5.463], [-6.541, 3.106, 7.614], [-8.746, 4.625, 7.621], [-2.184, 3.06, 7.654], [-10.942, 3.08, 7.672], [-0.01, 4.619, 7.649], [-4.356, 4.623, 7.66], [-8.74, 0.097, 9.714], [-6.503, 1.546, 9.767], [-2.194, 1.454, 9.805], [-4.377, 6.121, 9.885], [0.002, 6.106, 9.871], [-10.973, 1.521, 9.875], [-8.786, 4.579, 11.728], [-6.548, 3.114, 11.911], [-2.242, 3.061, 11.897], [-0.012, 4.532, 12.056], [-10.838, 2.939, 12.154], [-4.368, 4.744, 12.217], [-6.346, 1.672, 14.151], [-1.956, 5.047, 14.238], [-8.797, 4.912, 14.304], [-2.274, 2.024, 14.364], [-4.085, 0.078, 14.389], [-9.871, 2.079, 14.698], [-12.299, 5.138, 15.044], [-6.072, 5.096, 15.142], [-8.053, 0.405, 15.784], [-7.66, 3.382, 15.803], [-1.136, 0.42, 16.039], [-1.149, 3.626, 16.123], [-12.012, 2.03, 16.88], [-3.48, 5.112, 16.969], [-5.44, 1.963, 17.139], [-9.974, 5.082, 17.184], [-6.61, 5.088, 18.164], [-8.767, 2.006, 18.185], [-2.252, 2.011, 18.22], [-0.027, 5.118, 18.286], [-10.967, 0.518, 19.318], [-4.361, 0.487, 19.356], [-10.92, 3.528, 19.283], [-4.357, 3.616, 19.323], [-6.553, 2.023, 20.41], [-0.034, 2.022, 20.382], [-8.789, 5.115, 20.415], [-2.231, 5.11, 20.446], [-9.842, 2.02, 21.529], [-3.283, 2.014, 21.524], [-12.04, 5.1, 21.52], [-5.528, 5.106, 21.513], [-1.139, 3.545, 22.597], [-7.682, 3.562, 22.606], [-1.11, 0.464, 22.606], [-7.665, 0.472, 22.594], [-9.83, 5.129, 23.734], [-3.312, 5.092, 23.737], [-12.078, 1.999, 23.74], [-5.504, 2.008, 23.74], [-0.002, 5.103, 24.786], [-6.512, 5.091, 24.841], [-2.243, 2.001, 24.856], [-8.768, 2.029, 24.846], [-4.372, 0.453, 26.013], [-10.943, 0.451, 26.042], [-4.375, 3.521, 26.021], [-10.983, 3.555, 25.901]]}}], "notes_on_the_results": {"notes": ["the search could add or remove atoms at the chemical potentials given, as if from a reservoir, and the interface energy includes what that gained; had the two crystals been their only source, with pure elements left over, the same cells would give 0.41 J/m², or less if those elements reacted in turn"]}, "run_times": ["structure search with the learned potential PET-MAD (134 atoms): 467 s on 16 vCPUs (Intel Xeon).", "r²SCAN relaxation in our DFT code (134 atoms): 123 s on 16 vCPUs (AMD EPYC).", "r²SCAN single point in our DFT code (134 atoms): 501 s on 16 vCPUs (AMD EPYC)."]}